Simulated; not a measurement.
{"formula": "Rb2AgVS4", "space_group": "Fddd", "property": "relaxed structure and ground state", "method": {"name": "r²SCAN+rVV10", "program": "dft", "in_general": "The crystal is relaxed with density functional theory in a plane-wave PAW code, using r²SCAN+rVV10, with spin. That is r²SCAN, a meta-GGA functional, with the nonlocal rVV10 term for dispersion forces. DFT starts from a learned potential's guess (PET-MAD or PET-OMat) where that lies near the starting structure, and from the starting structure too where the guess goes far. A few collinear magnetic orders are tried wherever a moment survives, and the relaxation keeps the starting symmetry unless such an order lowers it. All this is at 0 K, for perfectly ordered crystals, without zero-point energy, spin–orbit coupling or a Hubbard U."}, "structure": {"origin_choice": 2, "cell": {"a": 5.784, "b": 13.261, "c": 22.892}, "sites": [["Rb", "16g", 0.125, 0.125, 0.4439], ["Ag", "8a", 0.125, 0.125, 0.125], ["V", "8b", 0.125, 0.125, 0.625], ["S", "32h", 0.0796, 0.2773, 0.9309]], "relaxed_in": "r²SCAN+rVV10", "starting_structure": "a measured one from the Crystallography Open Database", "before_relaxation": {"space_group": "Fddd", "origin_choice": 2, "cell": {"a": 5.82, "b": 13.359, "c": 23.184}, "sites": [["Rb", "16g", 0.125, 0.125, 0.4451], ["Ag", "8a", 0.125, 0.125, 0.125], ["V", "8b", 0.125, 0.125, 0.625], ["S", "32h", 0.0785, 0.2775, 0.9302]]}}, "values": {"volume_Å3_per_atom": 27.44, "density_g_per_cm3": 3.46, "formation_energy_eV_per_atom": -1.124, "cohesive_energy_eV_per_atom": 3.88, "band_gap_eV": 1.57, "least_direct_gap_eV": 1.68, "magnetic_order": "none"}, "measured": ["Measured at an unlisted temperature: a = 5.820 Å, b = 13.359 Å and c = 23.184 Å (Bensch and Dürichen, Chemische Berichte, 1996; COD 1509519). The relaxed volume is 2.6% smaller. In the measured cell, the relaxed fractional coordinates put every atom within 0.03 Å of its measured place."], "notes_on_the_results": {"notes": ["Relaxed Rb₂AgVS₄: space group Fddd, 16 atoms in the primitive cell, 27.44 Å³ per atom, 3.46 g/cm³", "Neighbours: Rb has 8 S at 3.33 to 3.76 Å. Ag has 4 S at 2.50 Å and 2 V at 2.89 Å [AgS₄ tetrahedron, angles 94 to 118°]. V has 4 S at 2.17 Å and 2 Ag at 2.89 Å [VS₄ tetrahedron, angles 107 to 114°]. S has 1 V at 2.17 Å, 1 Ag at 2.50 Å (V–S–Ag 76°) and 4 Rb at 3.33 to 3.76 Å. The shortest Rb–Ag distance is 3.95 Å and Rb–V 3.95 Å.", "Formation energy: −1.124 eV per atom, from bcc Rb (space group Im-3m), fcc Ag (space group Fm-3m), bcc V (space group Im-3m) and orthorhombic S₈ (space group Fddd).", "Magnetism: no moments survive from a start with parallel spins.", "Band gap (r²SCAN+rVV10): 1.57 eV, indirect, from a point near k = (0.49, 0, 0.01) to Γ. The least direct gap is 1.68 eV, at a point near k = (0.49, 0, 0.01). Here k is in the reciprocal axes of the conventional cell."]}, "run_times": {"this_calculation": ["r²SCAN+rVV10 single point (16 atoms, 20 k-points, spin-polarised): 69 s on 4 vCPUs (Intel Xeon).", "r²SCAN+rVV10 single point (16 atoms, 120 k-points): 7 s on 16 vCPUs (AMD EPYC).", "r²SCAN+rVV10 relaxation (16 atoms, 20 k-points, 6 steps): 7 s on 16 vCPUs (AMD EPYC).", "r²SCAN+rVV10 single point with band energies, 2 runs (16 atoms, 20 k-points): 6 s (bands at 26 k-points) and 7 s (bands at 43 k-points) on 16 vCPUs (AMD EPYC).", "r²SCAN+rVV10 single point with band energies (16 atoms, 20 k-points, bands at 16 k-points): 22 s on 4 vCPUs (Intel Xeon).", "Together these used 13 vCPU-minutes."]}}